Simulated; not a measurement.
{"step": "SiHCl* → SiH* + Cl*", "face": "Rh(211)", "about": "Part of a network of reactions for the thermal atomic layer deposition of Rh on itself. The slab was cut from the crystal at rev-vdW-DF2's lattice (a = 3.811 Å), and is 8.4 Å thick, with its lowest 50% of atoms held. It has (111) terraces three atoms wide, between (100) steps. In rev-vdW-DF2's tests of this slab with Cl, CO and an adatom, a finer k-mesh than the energies' moved an energy of adsorption by up to 0.02 eV (1.3%), a wider cell (where the site was the same) by 0.006 eV (0.4%), and more held layers by 0.03 eV (1.7%), where the percentages are of those energies' mean size. The clean slab has no moment in rev-vdW-DF2, but r²SCAN+rVV10 has a magnetic state that is 2 meV an atom lower, which isn't used.", "method": "Plane-wave PAW DFT in our DFT code. rev-vdW-DF2 made the structures and vibrations, from starts that learned potentials proposed, and r²SCAN+rVV10, optB88-vdW and RPBE are single points on those structures. optB88-vdW is close kin to rev-vdW-DF2, so their agreement shows little, and RPBE has no dispersion, so it binds large fragments too weakly. A star marks what is adsorbed. Each fragment is alone in its cell on a clean face, where a film that grows is crowded and rough. Energies are electronic, with no zero-point energy unless they say so. The slab is Rh72, with its lowest 36 atoms held, in a cell of 1.07 nm² by 25 Å, with a dipole correction. Its k-mesh is 2×2 shifted for structures and 3×3 for energies, which are extrapolated from a Gaussian smearing of 0.2 eV. Each energy had a search for lower electronic states. rev-vdW-DF2's also tested for a magnet, and the other methods have spin only where it found one. Wavenumbers are with the slab held still, so by the reduced mass the stretch of a bond to one of its atoms is too low, by up to about half where that atom is much the lighter. Reactants and products are each at their lowest found, and apart, from runs that aren't among those timed here. Atoms count as bonded within 1.22 times the sum of their covalent radii plus 0.1 Å, and hollows of different stacking aren't told apart.", "search": "The learned potential PET-MAD began 18 scans and 40 guesses with the bonds half made, and refined the lowest, which it also tried at 24 other places. Another learned potential climbed from 32 copies of the lowest tops. DFT tried 2 of the lowest paths, and a lower one may exist. Moves between sites and conformers are taken to be faster than the step. One calculator jumped between all these structures, which is the likely cause of any warning on its trajectory's energy.", "known_errors": ["Against 15 barriers of small molecules on Ru, Rh, Ir and NiAl, derived from measurements (three are those of functionals that match molecular beams, one of them RPBE), the mean absolute error was 0.41 eV (46% of the mean size) in rev-vdW-DF2, 0.50 (55%) in r²SCAN+rVV10, 0.35 (39%) in optB88-vdW and 0.16 (18%) in RPBE. On average rev-vdW-DF2 put the 7 from the gas 0.56 eV (77%) too low, the 5 splittings on the surface 0.29 eV (31%) too low and the 3 recombinations 0.28 eV (22%) too high. In rev-vdW-DF2, 29 differences between them of over 0.2 eV (0.87 on average) were 58% off, and 86% had the right sign. So rev-vdW-DF2 missed our pass mark (0.2 eV and 25%, with differences under 50% off and 85% right in sign). RPBE met it. Trends between faces are barely tested. No measured case had a halogen, a precursor or a large ligand, or was on Mo or a silicide.", "A random 162 steps were searched again on PET-MAD alone, about three times as hard and from another seed. In rev-vdW-DF2 its top was over 0.1 eV lower (about 14% of a typical barrier) in 24, and that much higher in 11. Only 10 of the lower ones were converged saddles that lead to the products, and those were at most 0.5 eV lower.", "As a test of the program alone, VASP made r²SCAN+rVV10 single points on the same structures for 1099 steps of smaller fragments without spin. Its barriers differed from our DFT code's by a mean 0.004 eV (0.6% of their mean size), and by at most 0.03."], "outcome": "On the lowest proposed path DFT found no saddle, and its start relaxed straight to the products. The top is no stationary point: DFT relaxed it with its reacting coordinates held where PET-MAD's path was highest, and with springs on any other bond within the adsorbate that was about to part.", "top_above_the_reactants_eV": {"rev-vdW-DF2": -0.05, "r²SCAN+rVV10": 0.08, "optB88-vdW": -0.14, "RPBE": 0.04, "range": "0.22 eV, of values near zero (0.22 eV without RPBE)"}, "reaction_energy_eV": {"rev-vdW-DF2": -1.28, "r²SCAN+rVV10": -1.31, "optB88-vdW": -1.31, "RPBE": -1.22, "range": "0.09 eV, 7% of their mean size (0.03 eV without RPBE)", "signs": "agree"}, "rates": {"about": "By transition-state theory, at kT/h over the highest in free energy of the top and the two sides, with no tunnelling, diffusion or count of equivalent paths. Where two fragments meet, a constant is per site, and is to be multiplied by both coverages. The adsorbate's atoms vibrate harmonically on a rigid slab, with imaginary modes and those under 50 cm⁻¹ raised to that, which understates the entropy of what is loosely bound.", "°C": [200, 300, 400], "forward": {"rev-vdW-DF2_zero_point_change_to_the_top_eV": 0.01, "rev-vdW-DF2_prefactor_over_the_top_at_300_°C_per_s": "2.4e+12", "log10_rate_constant_per_s": {"rev-vdW-DF2": [12.8, 12.7, 12.7], "r²SCAN+rVV10": [11.4, 11.6, 11.7], "optB88-vdW": [13.0, 13.1, 13.1], "RPBE": [11.8, 11.9, 12.0], "range": [1.6, 1.5, 1.4], "range_without_RPBE": [1.6, 1.5, 1.4]}}, "backward": {"rev-vdW-DF2_zero_point_change_to_the_top_eV": 0.0, "rev-vdW-DF2_prefactor_over_the_top_at_300_°C_per_s": "3.4e+12", "log10_rate_constant_per_s": {"rev-vdW-DF2": [-0.6, 1.7, 3.3], "r²SCAN+rVV10": [-2.3, 0.3, 2.1], "optB88-vdW": [-0.7, 1.8, 3.5], "RPBE": [-1.0, 1.4, 3.1], "range": [1.7, 1.5, 1.4], "range_without_RPBE": [1.7, 1.5, 1.4]}}}, "in_rev-vdW-DF2": {"apart": {"SiHCl*": "Si to 4 Rh; H to 3 Rh", "Cl*": "Cl to 2 Rh", "SiH*": "Si to 5 Rh"}, "along_the_path": {"top": {"eV_against_the_top_on_the_structures_mesh": 0.0, "parting_Si1–Cl3_Å": 2.34, "bonded": "Si to 4 Rh; Cl to 1 Rh"}, "after": {"eV_against_the_top_on_the_structures_mesh": -1.16, "parting_Si1–Cl3_Å": 3.71, "bonded": "Si to 5 Rh; Cl to 2 Rh"}}, "at_the_top": {"bonds_to_the_slab_Å": {"Si1–Rh(s)": [2.29, 2.32, 2.84, 2.94], "Cl3–Rh(s)": [2.41]}, "own_bonds_Å": {"Si1–H2": 1.5, "Si1–Cl3": 2.34}, "bader_charge_e": 0.41, "bader_charges_e": {"Si1": 1.58, "H2": -0.61, "Cl3": -0.56}, "work_function_eV": {"clean": 5.15, "with_it": 5.13}, "d_band_centre_of_the_bonded_atoms_when_clean_eV": -1.76, "largest_move_of_a_slab_atom_Å": 0.12, "wavenumbers_cm-1": "55i 81 167 197 222 351 472 677 2098", "structure_Å": "Si1 0.00 0.00 0.76; H2 0.75 -0.36 2.01; Cl3 -2.03 -0.33 1.89; Rh(s) -0.01 -0.75 -1.40; Rh(s) 0.31 1.85 -0.61; Rh(s) 2.43 0.12 -0.68; Rh(s) -1.41 -2.47 0.03; Rh(s) -3.53 -0.70 0.04"}}, "notes": ["In rev-vdW-DF2, optB88-vdW the top lies below the reactants or the products, so the barrier is only the rise to the higher of those."], "run_times": ["a search for a fragment's poses with the learned potential PET-MAD (75 atoms): 211 s on 16 vCPUs (AMD EPYC).", "a search for a step's saddles with the learned potential PET-MAD (75 atoms): 532 s on 16 vCPUs (AMD EPYC).", "rev-vdW-DF2 search for a saddle and its ends in our DFT code, with the learned potential PET-MAD choosing the steps, 2 runs (75 atoms): 279 to 1,783 s each on 16 vCPUs (Intel Xeon).", "rev-vdW-DF2 relaxation of a slab in our DFT code (72 atoms): 34 s on 16 vCPUs (AMD EPYC).", "rev-vdW-DF2 single point on a slab in our DFT code, with a search for lower electronic states, 3 runs (72 to 75 atoms): 25 to 476 s each on 16 vCPUs (AMD EPYC).", "r²SCAN+rVV10 single point on a slab in our DFT code, with a search for lower electronic states, 2 runs (72 to 75 atoms): 122 to 241 s each on 16 vCPUs (AMD EPYC, Intel Xeon).", "optB88-vdW single point on a slab in our DFT code, with a search for lower electronic states, 2 runs (72 to 75 atoms): 38 to 63 s each on 16 vCPUs (AMD EPYC).", "RPBE single point on a slab in our DFT code, with a search for lower electronic states, 2 runs (72 to 75 atoms): 29 to 78 s each on 16 vCPUs (AMD EPYC, Intel Xeon).", "searches for saddles and their ends with a learned potential, and not DFT (75 atoms): 25 s on one shared H100.", "rev-vdW-DF2 force constants of an adsorbate by finite differences in our DFT code (75 atoms): 321 s on 16 vCPUs (AMD EPYC)."]}